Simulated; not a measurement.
{"formula": "YbMgNi4", "space_group": "F-43m", "property": "orbital make-up of the electronic states", "method": {"name": "r²SCAN, with Löwdin's projections of the states", "program": "our DFT code", "known_error": "In our tests on 61 crystals, our DFT code and VASP agreed within 0.05 eV on a centre and 1 point on a share nine times in ten, but another choice of orbitals often changes a share by 10 to 60% of itself, and typically moves a centre by 0.1 eV, or by 0.3 for an early metal's d and 0.7 for a metal's p."}, "notes": ["Our DFT code projects the states on free atoms' orbitals, made orthogonal by Löwdin's method, and our own script averages over energy, so counts and shares are approximate.", "A shell's centre is the mean energy of the middle 80% of its filled states, over all its element's atoms, and its marks are the means around their 10% and 90% points. Its count includes its share of the bonds, so a formally empty shell has one too.", "Energies are from the Fermi level, and states are counted down to −12 eV, or −17 for Yb 5d. A shell may have gaps between its marks, so its centre is a mean and needn't be a level. Weight in a distant band can pull a mark far out, and the centre too.", "Densities of states are of both spins, and are converged to about 5%, except beside narrow peaks and in dips. Those at the Fermi level are averaged over about 0.1 eV, so beside a steep edge they take in its tail.", "The rest of the states lies in shells that aren't named, such as most elements' outer s, or in no orbital, as between the atoms. Most metals' empty p shells aren't projected on, so their neighbours' counts and shares take in part of that weight.", "The d shell of Yb is wide enough to take in part of the neighbours' states, so its weight in the filled states and at the Fermi level can be too high.", "These states are calculated without spin–orbit coupling, which would split Yb 4f.", "The remaining notes are on the crystal's structure and ground state.", "r²SCAN binds trivalent Yb too weakly, by about 0.6 eV for each Yb atom beyond its usual error, and divalent YbCl₂ by 0.4, in our tests against measurement. It also puts Yb's filled 4f levels too high, which narrows the gap of a compound of divalent Yb or closes it."], "caution": "The crystal's structure or ground state is in some doubt; see the notes after the results.", "structure": {"cell": {"a": 6.909}, "sites": [["Yb", "4a", 0, 0, 0], ["Mg", "4c", 0.25, 0.25, 0.25], ["Ni", "16e", 0.6242, 0.6242, 0.6242]], "relaxed_in": "r²SCAN", "starting_structure": "a calculated one from the Alexandria database"}, "values": {"filled_shells": {"Yb 5d": {"electrons_per_atom": 2.8, "centre_eV": -2.86, "lower_mark_eV": -5.2, "upper_mark_eV": -0.7}, "Yb 4f": {"electrons_per_atom": 13.5, "centre_eV": -0.95, "lower_mark_eV": -1.5, "upper_mark_eV": -0.4}, "Ni 3d": {"electrons_per_atom": 8.9, "centre_eV": -1.83, "lower_mark_eV": -3.3, "upper_mark_eV": -0.6}}, "states_at_the_fermi_level_per_eV_per_atom": 1.29, "mean_states_per_eV_per_atom_in_ranges_from_the_fermi_level": {"−1.5 to 0 eV": 3.1, "−0.3 to 0 eV": 1.35, "0 to 0.3 eV": 0.83, "0 to 1.5 eV": 0.55}, "shares_at_the_fermi_level_percent": {"Ni 3d": 45, "Yb 4f": 42, "Yb 5d": 5, "the rest": 8}, "states_at_the_fermi_level_per_eV_per_atom_of_its_element": {"Yb 5d": 0.42, "Yb 4f": 3.26, "Ni 3d": 0.87}}, "ground_state": {"method": "r²SCAN", "program": "our DFT code", "energy_above_hull_meV_per_atom": 0, "magnetic_order": "ferromagnetic"}, "notes_on_the_results": {"notes": ["Within 1.5 eV of the Fermi level the density of states, per eV and atom and averaged over about 0.1 eV, is highest (6.13) at −1.00 eV. It stays above half of that from −1.33 to −0.78 eV. Within 1.5 eV of the Fermi level it is lowest (0.41) at +1.20 eV.", "The remaining notes are on the crystal's structure and ground state.", "DFT often gives a metal weak moments that the real one lacks, so this one's may not be real.", "The search for the ground state has two passes, and its times and messages cover both. That descent is used where it ends clearly lower. The competing phases had no such descent, so a magnetic one may have a lower state too, which would raise the crystal against it.", "The filling of the orbitals can lower the symmetry, and so split sites and k-points that would be equivalent. The space group, polarity and names of k-points here are those of the structure with any slight distortion averaged out."]}, "run_times": {"this_property": ["Our DFT code, r²SCAN single point with density of states (6 atoms, 9×9×9 k-mesh, 17×17×17 k-mesh for the density of states, spin-polarised): 4.8 min on 16 vCPUs (Intel Xeon)."]}}